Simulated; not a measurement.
{"material": "amorphous SiO₂/largely crystalline HfO₂ with an oxide layer of W", "family": "dipole layers between amorphous silica and largely crystalline hafnia", "design": {"dopant": "W", "codopant": null, "share": 50}, "added_cations_1e14_per_cm2": {"W": 7.26}, "method": "Learned potentials made this structure. NEP89 quenched the two films, and PET-MAD relaxed them, and then, with every mass set to 25 u, melted the middle of the stack at 5000 K, held it at 3200 K for 4.5 ps, cooled it to 1400 K in 9 ps and then to 100 K, and relaxed it. r²SCAN at 500 eV (PAW, Γ point, dipole correction) then relaxed it for up to 12 steps, towards 0.12 eV/Å. Atoms tagged 0 stayed where the potentials put them, and those tagged 2 moved as one body. The undoped stacks' and crystalline oxides' values were calculated beforehand in the DFT code, with the same PAW files. A threshold shift is the vacuum step of a blank, which is the same stack with a layer of HfO₂, less this stack's.", "check_against_measurements": "This method missed its check: for six elements, differences between mean shifts were 0.32 V off, where 0.25 was allowed and predicting no change gives 0.44. That supports a large change's direction, and not its size. The other quantities are unchecked. No measured shift was compared for W.", "limits": "There is no silicon channel, gate metal or fixed charge, and the layer was put at the interface by hand. The potentials have no explicit long-range electrostatics. PET-MAD's energies favour large dipoles more than r²SCAN's do, so it probably exaggerates differences between layers. The slab's free faces can set its gap. The melt's height is fixed by an assumed volume for each oxide, which the added thickness mostly repeats.", "note": "This is one small glass. Its step scatters from glass to glass by 0.6 to 1.2 V, depending on the layer, so only the mean of many is a prediction. A state's shares are as the DFT code divides it among the atoms, and another division would give other shares.", "zero_of_the_shifts": "The blank only adds HfO₂ to HfO₂, which should shift nothing, yet its vacuum step lies 0.26 ± 0.05 V from that of the stack with no layer, for an unknown cause. So the zero of these shifts is unsure by about that much, and those from the blank were mostly more negative than the measured ones. This layer's mean shift is negative from the blank and positive from the stack with no layer, so the calculation doesn't show which way it moves a threshold.", "threshold_shift_of_all_cells_V": {"mean": -0.239, "standard_error": 0.08, "cells": 127, "mean_from_the_stack_with_no_layer": 0.022}, "r2SCAN": {"vacuum_step_hafnia_less_silica_eV": -2.286, "slab_gap_eV": 1.838, "highest_filled_state_shares": {"O": 0.97, "Si": 0.01, "Hf": 0.0, "W": 0.03}, "lowest_empty_state_shares": {"O": 0.37, "Si": 0.0, "Hf": 0.06, "W": 0.57}, "threshold_shift_V": 0.428, "largest_force_left_eV_per_angstrom": 0.329, "dopants": {"W": {"effective_coordination_number": 4.51, "oxygen_bond_angstrom": 1.835, "share_of_its_oxygens_on_Si": 0.11, "share_of_its_oxygens_on_Hf": 0.68}}, "Si_O_Si_bridges": 45, "oxygens_on_one_Si": 6, "O_O_bonds": 0}, "structure_from_the_learned_potentials": {"cell_angstrom": [10.5, 10.5, 31.0], "elements": "O O Si O Si O O O O O Si Si O O O O O O O Si O O Si O O O O O Si O O O O Si O Si O Si O O Si O O O Si O O O Si O Si Si Si Si Si O O O O O O O O O Si Si Si Si O Si O Si Hf O O O Hf Hf O O O O O O Hf Hf O O O O O O O O O O O O O O O Hf Hf O O Hf Hf O O Hf Hf O O O Hf O O Hf Hf Hf O Hf O O O O O Hf O O Hf Hf O Hf O O O O Hf Hf O O Hf Hf O W W O O O W O O O O O O W W W O O O O O O O O W O O O O O W O", "tags": "00010011011110000011101100110101000001010110010010111111110011111000000011221221212122212111122122222211211112222122112211212112221121111212111211111111111111111111111111111111", "positions_angstrom": [[3.497, 2.172, 6.326], [4.709, 10.22, 8.653], [0.591, 2.062, 8.688], [7.313, 2.482, 9.218], [2.102, 1.363, 6.336], [1.678, 7.81, 5.228], [0.709, 2.189, 10.324], [2.677, 1.167, 15.294], [9.574, 1.588, 8.344], [8.571, 0.717, 10.684], [6.911, 3.96, 9.718], [9.226, 5.327, 11.37], [5.616, 3.977, 10.634], [1.025, 2.388, 5.671], [9.637, 4.157, 6.419], [4.038, 8.484, 5.88], [7.383, 0.137, 8.295], [5.687, 0.768, 6.486], [7.574, 0.427, 13.307], [4.292, 5.604, 12.23], [9.7, 6.592, 10.535], [10.448, 8.305, 8.961], [5.038, 0.928, 9.745], [8.257, 4.459, 10.436], [1.365, 6.654, 7.609], [8.922, 6.267, 8.04], [7.875, 8.306, 9.592], [2.404, 7.936, 9.84], [2.509, 8.99, 5.986], [6.174, 10.414, 10.601], [2.26, 10.498, 5.461], [4.444, 1.69, 11.044], [4.19, 7.248, 8.257], [8.236, 1.189, 9.163], [9.948, 6.637, 5.693], [6.011, 10.142, 7.627], [7.526, 5.428, 5.999], [3.941, 7.37, 9.864], [5.747, 3.474, 6.401], [5.689, 0.625, 16.085], [4.978, 2.168, 6.941], [8.424, 5.891, 12.645], [0.024, 4.414, 11.722], [4.911, 2.234, 8.584], [9.001, 5.64, 6.548], [7.22, 8.312, 12.073], [5.216, 6.1, 6.361], [1.629, 1.094, 7.885], [0.262, 2.82, 11.752], [0.963, 3.523, 8.048], [7.176, 6.9, 12.898], [9.162, 7.374, 9.232], [5.233, 2.912, 11.864], [6.198, 7.402, 15.661], [6.677, 8.815, 10.617], [3.814, 6.01, 10.74], [5.802, 6.14, 12.536], [4.99, 9.947, 13.735], [6.573, 4.87, 8.454], [2.074, 9.091, 7.539], [6.873, 2.474, 11.977], [5.383, 7.977, 10.246], [9.453, 2.187, 12.48], [4.203, 4.02, 12.555], [8.082, 1.425, 12.082], [6.244, 4.941, 6.847], [4.938, 7.596, 6.889], [1.471, 7.997, 8.534], [6.199, 8.6, 7.161], [1.042, 6.544, 6.01], [1.518, 5.007, 5.726], [0.704, 3.779, 6.446], [9.892, 9.027, 21.662], [4.22, 7.638, 22.159], [6.301, 6.43, 23.956], [9.801, 3.907, 23.767], [6.477, 3.477, 21.68], [8.051, 5.315, 24.249], [8.047, 9.194, 25.702], [8.276, 10.229, 22.0], [6.301, 3.906, 23.765], [4.691, 8.541, 17.967], [2.801, 6.43, 23.958], [7.963, 6.461, 18.381], [4.55, 5.316, 24.248], [1.049, 0.068, 24.234], [8.054, 6.755, 25.769], [6.274, 1.826, 20.36], [9.8, 1.187, 23.948], [4.753, 5.097, 21.986], [1.204, 4.87, 18.628], [3.482, 7.973, 19.931], [3.043, 6.604, 16.968], [4.548, 9.195, 25.706], [4.551, 6.754, 25.772], [8.229, 2.386, 21.73], [6.298, 9.158, 23.753], [4.549, 3.941, 25.718], [9.801, 6.433, 23.947], [4.549, 1.499, 25.763], [9.801, 9.161, 23.751], [6.302, 7.905, 25.339], [4.397, 5.008, 17.282], [6.987, 9.759, 19.573], [2.801, 9.156, 23.752], [0.861, 6.234, 20.177], [9.732, 3.726, 21.672], [4.508, 2.711, 21.869], [5.11, 2.097, 13.597], [1.05, 5.315, 24.247], [9.801, 7.903, 25.334], [1.051, 3.942, 25.719], [1.05, 1.499, 25.765], [1.306, 1.496, 18.32], [2.801, 7.904, 25.34], [2.8, 1.182, 23.947], [2.784, 5.59, 20.634], [3.076, 1.31, 17.314], [9.801, 2.649, 25.347], [6.3, 2.648, 25.345], [9.62, 5.041, 20.078], [4.372, 1.199, 20.507], [8.049, 3.941, 25.721], [8.072, 4.976, 22.148], [2.799, 3.906, 23.764], [3.335, 3.256, 17.168], [3.647, 8.767, 11.956], [4.549, 0.066, 24.233], [1.046, 6.754, 25.769], [6.3, 1.182, 23.951], [8.004, 0.76, 20.298], [2.782, 3.852, 21.675], [8.05, 1.499, 25.767], [2.792, 9.031, 21.644], [1.066, 10.386, 22.057], [8.894, 3.636, 17.392], [0.919, 4.964, 22.048], [1.049, 9.194, 25.705], [0.343, 3.335, 17.973], [8.05, 0.069, 24.233], [9.148, 7.423, 20.736], [2.706, 2.452, 20.155], [6.159, 9.872, 17.798], [2.8, 2.648, 25.343], [4.782, 7.962, 15.094], [1.064, 1.195, 20.409], [3.593, 8.262, 13.613], [3.344, 6.409, 13.315], [6.908, 8.506, 16.619], [4.723, 5.723, 19.052], [7.938, 6.055, 20.02], [2.138, 8.88, 14.255], [1.396, 2.49, 12.911], [2.447, 9.616, 17.177], [4.583, 0.747, 18.477], [5.988, 3.51, 17.391], [1.122, 7.829, 21.558], [1.154, 1.848, 14.638], [7.456, 2.643, 16.963], [5.996, 0.744, 14.273], [4.306, 10.415, 21.993], [5.78, 5.952, 16.268], [10.075, 0.005, 20.1], [1.01, 2.385, 21.856], [6.93, 4.489, 19.98], [0.671, 3.031, 15.914], [10.495, 0.62, 14.686], [1.287, 7.656, 18.8], [2.905, 8.102, 17.967], [6.376, 6.981, 20.682], [7.482, 2.292, 15.247], [7.261, 7.228, 14.459], [2.478, 10.485, 20.069], [7.686, 1.153, 17.982], [4.586, 6.553, 20.762], [10.175, 2.513, 19.814]]}, "structure_after_r2SCAN": {"cell_angstrom": [10.5, 10.5, 31.0], "elements": "O O Si O Si O O O O O Si Si O O O O O O O Si O O Si O O O O O Si O O O O Si O Si O Si O O Si O O O Si O O O Si O Si Si Si Si Si O O O O O O O O O Si Si Si Si O Si O Si Hf O O O Hf Hf O O O O O O Hf Hf O O O O O O O O O O O O O O O Hf Hf O O Hf Hf O O Hf Hf O O O Hf O O Hf Hf Hf O Hf O O O O O Hf O O Hf Hf O Hf O O O O Hf Hf O O Hf Hf O W W O O O W O O O O O O W W W O O O O O O O O W O O O O O W O", "tags": "00010011011110000011101100110101000001010110010010111111110011111000000011221221212122212111122122222211211112222122112211212112221121111212111211111111111111111111111111111111", "positions_angstrom": [[3.497, 2.172, 6.326], [4.709, 10.22, 8.653], [0.591, 2.062, 8.688], [7.297, 2.472, 9.219], [2.102, 1.363, 6.336], [1.678, 7.81, 5.228], [0.689, 2.17, 10.341], [2.814, 0.97, 15.381], [9.574, 1.588, 8.344], [8.507, 0.738, 10.708], [6.994, 3.974, 9.68], [9.292, 5.293, 11.365], [5.678, 4.06, 10.57], [1.025, 2.388, 5.671], [9.637, 4.157, 6.419], [4.038, 8.484, 5.88], [7.383, 0.137, 8.295], [5.687, 0.768, 6.486], [7.537, 0.437, 13.359], [4.325, 5.577, 12.276], [9.747, 6.557, 10.516], [10.448, 8.305, 8.961], [5.055, 0.921, 9.731], [8.343, 4.402, 10.419], [1.365, 6.654, 7.609], [8.922, 6.267, 8.04], [7.856, 8.257, 9.628], [2.408, 7.909, 9.847], [2.509, 8.99, 5.986], [6.149, 10.388, 10.609], [2.26, 10.498, 5.461], [4.462, 1.716, 11.029], [4.19, 7.248, 8.257], [8.236, 1.189, 9.163], [9.948, 6.637, 5.693], [6.011, 10.142, 7.627], [7.526, 5.428, 5.999], [3.931, 7.316, 9.862], [5.747, 3.474, 6.401], [5.582, 0.395, 16.417], [4.978, 2.168, 6.941], [8.449, 5.857, 12.611], [0.064, 4.367, 11.771], [4.911, 2.234, 8.584], [9.001, 5.64, 6.548], [7.206, 8.286, 12.106], [5.216, 6.1, 6.361], [1.629, 1.094, 7.885], [0.26, 2.758, 11.804], [0.963, 3.523, 8.048], [7.211, 6.86, 12.909], [9.17, 7.362, 9.239], [5.268, 2.98, 11.696], [6.322, 7.238, 15.748], [6.654, 8.785, 10.646], [3.808, 5.98, 10.791], [5.833, 6.108, 12.546], [5.03, 9.833, 13.973], [6.573, 4.87, 8.454], [2.074, 9.091, 7.539], [6.785, 2.467, 12.067], [5.327, 7.97, 10.317], [9.403, 2.183, 12.501], [4.308, 3.957, 12.583], [8.021, 1.416, 12.13], [6.244, 4.941, 6.847], [4.938, 7.596, 6.889], [1.471, 7.997, 8.534], [6.199, 8.6, 7.161], [1.042, 6.544, 6.01], [1.518, 5.007, 5.726], [0.704, 3.779, 6.446], [10.181, 8.679, 21.934], [4.493, 7.291, 22.424], [6.582, 6.039, 24.222], [10.082, 3.516, 24.032], [6.773, 3.101, 21.942], [8.332, 4.924, 24.514], [8.328, 8.803, 25.968], [8.522, 9.824, 22.274], [6.582, 3.515, 24.031], [4.988, 8.178, 18.238], [3.082, 6.038, 24.224], [8.194, 6.149, 18.653], [4.831, 4.925, 24.514], [1.33, -0.324, 24.5], [8.335, 6.364, 26.034], [6.526, 1.426, 20.7], [10.081, 0.796, 24.214], [5.034, 4.74, 22.232], [1.552, 4.58, 18.902], [3.769, 7.668, 20.189], [3.308, 6.298, 17.197], [4.829, 8.804, 25.972], [4.832, 6.363, 26.038], [8.554, 2.025, 21.918], [6.579, 8.767, 24.019], [4.83, 3.55, 25.984], [10.082, 6.042, 24.212], [4.83, 1.108, 26.029], [10.082, 8.77, 24.017], [6.582, 7.514, 25.605], [4.718, 4.757, 17.475], [7.245, 9.356, 19.767], [3.082, 8.765, 24.018], [1.146, 5.912, 20.412], [10.032, 3.38, 21.908], [4.795, 2.362, 22.17], [5.217, 2.001, 14.133], [1.331, 4.924, 24.513], [10.082, 7.512, 25.6], [1.332, 3.55, 25.985], [1.331, 1.108, 26.031], [1.752, 1.199, 18.475], [3.082, 7.513, 25.605], [3.081, 0.791, 24.213], [3.073, 5.291, 20.926], [3.533, 0.986, 17.353], [10.082, 2.258, 25.612], [6.581, 2.257, 25.611], [9.9, 4.728, 20.343], [4.598, 0.864, 20.797], [8.33, 3.55, 25.987], [8.365, 4.598, 22.419], [3.08, 3.514, 24.029], [3.648, 2.969, 17.368], [3.622, 8.759, 12.17], [4.83, -0.325, 24.499], [1.327, 6.363, 26.035], [6.581, 0.791, 24.216], [8.214, 0.324, 20.577], [3.112, 3.54, 21.944], [8.331, 1.108, 26.033], [3.059, 8.695, 21.905], [1.331, 9.999, 22.335], [9.345, 3.21, 17.596], [1.217, 4.584, 22.303], [1.33, 8.803, 25.971], [0.867, 3.022, 18.101], [8.331, -0.322, 24.499], [9.418, 7.098, 20.979], [2.976, 2.161, 20.461], [6.349, 9.59, 18.029], [3.081, 2.257, 25.609], [4.868, 7.738, 15.239], [1.325, 0.891, 20.633], [3.644, 8.182, 13.798], [3.398, 6.329, 13.396], [7.048, 8.377, 16.664], [4.993, 5.415, 19.283], [8.212, 5.715, 20.286], [2.193, 8.709, 14.519], [1.392, 2.389, 12.967], [2.775, 9.299, 17.38], [4.816, 0.421, 18.799], [6.372, 3.339, 17.612], [1.4, 7.47, 21.814], [1.339, 1.763, 14.736], [7.799, 2.367, 17.271], [6.072, 0.601, 14.57], [4.576, 10.058, 22.269], [6.018, 5.788, 16.433], [10.319, -0.281, 20.37], [1.248, 1.968, 22.14], [7.243, 4.117, 20.241], [1.03, 3.01, 16.0], [10.57, 0.651, 14.913], [1.578, 7.354, 19.053], [3.186, 7.794, 18.201], [6.651, 6.604, 20.982], [7.681, 1.789, 15.614], [7.318, 7.107, 14.483], [2.742, 10.164, 20.354], [7.86, 0.898, 18.319], [4.843, 6.229, 21.011], [10.612, 2.257, 19.979]]}, "run_times": ["melt and quench of 2 cells with the learned potential PET-MAD, 64 runs (176 atoms): 2,266 to 5,828 s each on 4 vCPUs (AMD EPYC, Intel Xeon).", "r²SCAN relaxation, 126 runs (176 atoms): 113 to 816 s each on 16 vCPUs (AMD EPYC, Intel Xeon).", "HSE06 single point, 4 runs (176 atoms): 574 to 992 s each on 16 vCPUs (AMD EPYC, Intel Xeon).", "r²SCAN relaxation (176 atoms): 554 s on 16 vCPUs (AMD EPYC)."]}